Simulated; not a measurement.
{"series": "Ions by the loss of OH from MCp(OH), in the gas", "what_changes": "the central atom, M", "about": "These values are gathered from the members' own records, and the series may have further members that aren't given here. A pair of members is compared in the methods that have both. The methods disagree on it if two put it in opposite orders, each by more than any stated margin, and it's otherwise too close to tell if one is within that margin. Signs are counted likewise. A percentage is null where the mean size is within the margin. Agreement between methods doesn't show that they're right.", "quantities": [{"quantity": "the threshold at 0 K of dissociative attachment, with the electron on what is lost, in eV", "methods_and_checks": ["A threshold is the least energy that an electron has to bring for the parts at rest, with no barrier or resonance calculated, and a negative one means that the step gives out energy. Single points in PySCF, in a triple-zeta basis with diffuse functions (quadruple zeta for CCSD(T)), on ωB97X-D3(BJ) structures, with a shared spin–orbit shift and, unless the value is vertical, zero-point energy. A member may never have been made. Each ion has the lowest form that any start reached. Other isomers weren't searched for, and may lie lower. Thresholds of attachment aren't checked against measurements."], "members": [{"member": "e⁻ + TiCp(OH) → TiCp + OH⁻", "note": "The doublet of TiCp lies too close to its quartet to be sure of its spin.", "ωB97M-V": 3.81, "PBE0-D3(BJ)": 3.78, "r²SCAN-D4": 3.85, "B2GP-PLYP-D3(BJ)": 3.79, "CCSD(T)": 3.84}, {"member": "e⁻ + ZrCp(OH) → ZrCp + OH⁻", "note": "The doublet of ZrCp lies too close to its quartet to be sure of its spin.", "ωB97M-V": 3.97, "PBE0-D3(BJ)": 3.87, "r²SCAN-D4": 3.9, "B2GP-PLYP-D3(BJ)": 4.08, "CCSD(T)": 4.02}, {"member": "e⁻ + HfCp(OH) → HfCp + OH⁻", "note": "In ωB97M-V, HfCp(OH) is a mixture of spins (⟨S²⟩ is 0.31, against 0.00 for a pure singlet), and no energy is corrected for that. In the reference determinant of CCSD(T), HfCp is a mixture of spins (⟨S²⟩ is 0.97, against 0.75 for a pure doublet), which makes CCSD(T) and B2GP-PLYP-D3(BJ) less sure.", "ωB97M-V": 4.05, "PBE0-D3(BJ)": 4.03, "r²SCAN-D4": 4.1, "B2GP-PLYP-D3(BJ)": 4.05, "CCSD(T)": 3.86}, {"member": "e⁻ + VCp(OH) → VCp + OH⁻", "ωB97M-V": 3.77, "PBE0-D3(BJ)": 3.71, "r²SCAN-D4": 3.79, "B2GP-PLYP-D3(BJ)": 3.7, "CCSD(T)": 3.76}, {"member": "e⁻ + CrCp(OH) → CrCp + OH⁻", "ωB97M-V": 2.73, "PBE0-D3(BJ)": 2.8, "r²SCAN-D4": 2.88, "B2GP-PLYP-D3(BJ)": 2.68, "CCSD(T)": 2.92}, {"member": "e⁻ + MoCp(OH) → MoCp + OH⁻", "ωB97M-V": 3.64, "PBE0-D3(BJ)": 3.65, "r²SCAN-D4": 3.61, "B2GP-PLYP-D3(BJ)": 3.78, "CCSD(T)": 3.7}, {"member": "e⁻ + MnCp(OH) → MnCp + OH⁻", "ωB97M-V": 2.55, "PBE0-D3(BJ)": 2.45, "r²SCAN-D4": 2.41, "B2GP-PLYP-D3(BJ)": 2.41, "CCSD(T)": 2.43}, {"member": "e⁻ + FeCp(OH) → FeCp + OH⁻", "note": "The quartet of FeCp lies too close to its sextet to be sure of its spin.", "ωB97M-V": 2.92, "PBE0-D3(BJ)": 2.8, "r²SCAN-D4": 2.83, "B2GP-PLYP-D3(BJ)": 2.74, "CCSD(T)": 2.79}, {"member": "e⁻ + NiCp(OH) → NiCp + OH⁻", "ωB97M-V": 2.24, "PBE0-D3(BJ)": 2.44, "r²SCAN-D4": 2.73, "B2GP-PLYP-D3(BJ)": 1.75, "CCSD(T)": 2.33}, {"member": "e⁻ + PdCp(OH) → PdCp + OH⁻", "note": "The methods disagree on the spin of PdCp(OH): the singlet is lower in B2GP-PLYP-D3(BJ), by up to 0.06 eV. The relaxed PdCp(OH) is taken as the triplet in every method. PdCp keeps 1 imaginary mode, of up to 122i cm⁻¹, which pushing the atoms that way didn't remove.", "ωB97M-V": 0.81, "PBE0-D3(BJ)": 1.12, "r²SCAN-D4": 1.45, "B2GP-PLYP-D3(BJ)": 0.96, "CCSD(T)": 1.01}, {"member": "e⁻ + PtCp(OH) → PtCp + OH⁻", "ωB97M-V": 2.12, "PBE0-D3(BJ)": 2.11, "r²SCAN-D4": 2.17, "B2GP-PLYP-D3(BJ)": 2.18, "CCSD(T)": 2.18}, {"member": "e⁻ + CuCp(OH) → CuCp + OH⁻", "note": "The double hybrid lies 0.70 eV outside the other functionals' range for this value. Either side may be wrong, as where one determinant describes a species badly.", "ωB97M-V": 1.12, "PBE0-D3(BJ)": 1.39, "r²SCAN-D4": 1.81, "B2GP-PLYP-D3(BJ)": 0.43, "CCSD(T)": 1.09}, {"member": "e⁻ + GeCp(OH) → GeCp + OH⁻", "ωB97M-V": 2.63, "PBE0-D3(BJ)": 2.62, "r²SCAN-D4": 2.64, "B2GP-PLYP-D3(BJ)": 2.59, "CCSD(T)": 2.6}, {"member": "e⁻ + SnCp(OH) → SnCp + OH⁻", "ωB97M-V": 2.32, "PBE0-D3(BJ)": 2.32, "r²SCAN-D4": 2.36, "B2GP-PLYP-D3(BJ)": 2.28, "CCSD(T)": 2.31}], "agreement": {"margin": 0.05, "all methods": {"on_each_member's_sign": {"agree": 14, "disagree": 0}, "on_each_pair's_order": {"agree": 78, "disagree": 8, "too_close_to_tell": 5}}, "PBE0-D3(BJ) against ωB97M-V": {"on_each_member's_sign": {"agree": 14, "disagree": 0}, "on_each_pair's_order": {"agree": 87, "disagree": 1, "too_close_to_tell": 3}, "mean_difference": 0.0293, "mean_absolute_difference_as_percent_of_the_mean_size": 3.4, "mean_absolute_difference_in_changes_between_members_as_percent_of_their_mean_size": 12.6}, "r²SCAN-D4 against ωB97M-V": {"on_each_member's_sign": {"agree": 14, "disagree": 0}, "on_each_pair's_order": {"agree": 84, "disagree": 3, "too_close_to_tell": 4}, "mean_difference": 0.132, "mean_absolute_difference_as_percent_of_the_mean_size": 6.5, "mean_absolute_difference_in_changes_between_members_as_percent_of_their_mean_size": 23.7}, "B2GP-PLYP-D3(BJ) against ωB97M-V": {"on_each_member's_sign": {"agree": 14, "disagree": 0}, "on_each_pair's_order": {"agree": 85, "disagree": 3, "too_close_to_tell": 3}, "mean_difference": -0.09, "mean_absolute_difference_as_percent_of_the_mean_size": 5.6, "mean_absolute_difference_in_changes_between_members_as_percent_of_their_mean_size": 20.8}, "CCSD(T) against ωB97M-V": {"on_each_member's_sign": {"agree": 14, "disagree": 0}, "on_each_pair's_order": {"agree": 86, "disagree": 2, "too_close_to_tell": 3}, "mean_difference": 0.0114, "mean_absolute_difference_as_percent_of_the_mean_size": 3.1, "mean_absolute_difference_in_changes_between_members_as_percent_of_their_mean_size": 11.0}}}, {"quantity": "the threshold at 0 K of dissociative ionisation, in eV", "methods_and_checks": ["A threshold is the least energy that an electron has to bring for the parts at rest, with no barrier or resonance calculated, and a negative one means that the step gives out energy. Single points in PySCF, in a triple-zeta basis with diffuse functions (quadruple zeta for CCSD(T)), on ωB97X-D3(BJ) structures, with a shared spin–orbit shift and, unless the value is vertical, zero-point energy. A member may never have been made. Each ion has the lowest form that any start reached. Other isomers weren't searched for, and may lie lower. The check that follows covers only the members that are marked as within it. On 16 measured thresholds of dissociative ionisation (of halomethanes, three hydrides and three carbonyls), ωB97M-V is off by a mean of 0.25 eV (2.1%), which passes the limit of 3% that was set beforehand, as do its trends."], "members": [{"member": "e⁻ + TiCp(OH) → TiCp⁺ + OH + 2 e⁻", "ωB97M-V": 10.93, "PBE0-D3(BJ)": 10.86, "r²SCAN-D4": 10.99, "B2GP-PLYP-D3(BJ)": 11.05, "CCSD(T)": 11.2}, {"member": "e⁻ + ZrCp(OH) → ZrCp⁺ + OH + 2 e⁻", "ωB97M-V": 11.02, "PBE0-D3(BJ)": 10.92, "r²SCAN-D4": 11.01, "B2GP-PLYP-D3(BJ)": 11.15, "CCSD(T)": 11.24}, {"member": "e⁻ + HfCp(OH) → HfCp⁺ + OH + 2 e⁻", "note": "The methods disagree on the spin of HfCp⁺: the triplet is lower in PBE0-D3(BJ) and r²SCAN-D4, by up to 0.08 eV. The relaxed HfCp⁺ is taken as the singlet in every method. In ωB97M-V, HfCp(OH) is a mixture of spins (⟨S²⟩ is 0.31, against 0.00 for a pure singlet), and no energy is corrected for that. Its own record has more doubts.", "ωB97M-V": 11.72, "PBE0-D3(BJ)": 11.52, "r²SCAN-D4": 11.61, "B2GP-PLYP-D3(BJ)": 11.72, "CCSD(T)": 11.81}, {"member": "e⁻ + VCp(OH) → VCp⁺ + OH + 2 e⁻", "ωB97M-V": 11.01, "PBE0-D3(BJ)": 10.93, "r²SCAN-D4": 11.08, "B2GP-PLYP-D3(BJ)": 11.06, "CCSD(T)": 11.24}, {"member": "e⁻ + CrCp(OH) → CrCp⁺ + OH + 2 e⁻", "ωB97M-V": 10.7, "PBE0-D3(BJ)": 10.62, "r²SCAN-D4": 10.78, "B2GP-PLYP-D3(BJ)": 10.73, "CCSD(T)": 10.93}, {"member": "e⁻ + MoCp(OH) → MoCp⁺ + OH + 2 e⁻", "ωB97M-V": 11.09, "PBE0-D3(BJ)": 11.02, "r²SCAN-D4": 11.16, "B2GP-PLYP-D3(BJ)": 11.15, "CCSD(T)": 11.25}, {"member": "e⁻ + MnCp(OH) → MnCp⁺ + OH + 2 e⁻", "ωB97M-V": 10.86, "PBE0-D3(BJ)": 10.75, "r²SCAN-D4": 10.89, "B2GP-PLYP-D3(BJ)": 10.89, "CCSD(T)": 11.02}, {"member": "e⁻ + FeCp(OH) → FeCp⁺ + OH + 2 e⁻", "ωB97M-V": 11.12, "PBE0-D3(BJ)": 10.99, "r²SCAN-D4": 11.12, "B2GP-PLYP-D3(BJ)": 11.16, "CCSD(T)": 11.3}, {"member": "e⁻ + NiCp(OH) → NiCp⁺ + OH + 2 e⁻", "ωB97M-V": 10.87, "PBE0-D3(BJ)": 10.78, "r²SCAN-D4": 10.95, "B2GP-PLYP-D3(BJ)": 10.88, "CCSD(T)": 11.03}, {"member": "e⁻ + PdCp(OH) → PdCp⁺ + OH + 2 e⁻", "note": "The methods disagree on the spin of PdCp(OH): the singlet is lower in B2GP-PLYP-D3(BJ), by up to 0.06 eV. The relaxed PdCp(OH) is taken as the triplet in every method.", "ωB97M-V": 9.49, "PBE0-D3(BJ)": 9.53, "r²SCAN-D4": 9.77, "B2GP-PLYP-D3(BJ)": 9.46, "CCSD(T)": 9.72}, {"member": "e⁻ + PtCp(OH) → PtCp⁺ + OH + 2 e⁻", "note": "The triplet of PtCp⁺ lies too close to its singlet to be sure of its spin.", "ωB97M-V": 10.76, "PBE0-D3(BJ)": 10.81, "r²SCAN-D4": 11.06, "B2GP-PLYP-D3(BJ)": 10.87, "CCSD(T)": 10.93}, {"member": "e⁻ + CuCp(OH) → CuCp⁺ + OH + 2 e⁻", "ωB97M-V": 10.34, "PBE0-D3(BJ)": 10.41, "r²SCAN-D4": 10.76, "B2GP-PLYP-D3(BJ)": 9.76, "CCSD(T)": 10.48}, {"member": "e⁻ + GeCp(OH) → GeCp⁺ (rearranged) + OH + 2 e⁻", "note": "GeCp⁺ has 2 new Ge–C contacts at a bonding distance (2.24 Å). So this value isn't comparable with an intact ion's.", "ωB97M-V": 9.29, "PBE0-D3(BJ)": 9.25, "r²SCAN-D4": 9.38, "B2GP-PLYP-D3(BJ)": 9.35, "CCSD(T)": 9.41}, {"member": "e⁻ + SnCp(OH) → SnCp⁺ + OH + 2 e⁻", "ωB97M-V": 9.12, "PBE0-D3(BJ)": 9.04, "r²SCAN-D4": 9.18, "B2GP-PLYP-D3(BJ)": 9.11, "CCSD(T)": 9.18}], "agreement": {"margin": 0.05, "all methods": {"on_each_member's_sign": {"agree": 14, "disagree": 0}, "on_each_pair's_order": {"agree": 73, "disagree": 4, "too_close_to_tell": 14}}, "PBE0-D3(BJ) against ωB97M-V": {"on_each_member's_sign": {"agree": 14, "disagree": 0}, "on_each_pair's_order": {"agree": 85, "disagree": 1, "too_close_to_tell": 5}, "mean_difference": -0.0636, "mean_absolute_difference_as_percent_of_the_mean_size": 0.8, "mean_absolute_difference_in_changes_between_members_as_percent_of_their_mean_size": 9.8}, "r²SCAN-D4 against ωB97M-V": {"on_each_member's_sign": {"agree": 14, "disagree": 0}, "on_each_pair's_order": {"agree": 79, "disagree": 3, "too_close_to_tell": 9}, "mean_difference": 0.101, "mean_absolute_difference_as_percent_of_the_mean_size": 1.1, "mean_absolute_difference_in_changes_between_members_as_percent_of_their_mean_size": 17.8}, "B2GP-PLYP-D3(BJ) against ωB97M-V": {"on_each_member's_sign": {"agree": 14, "disagree": 0}, "on_each_pair's_order": {"agree": 83, "disagree": 0, "too_close_to_tell": 8}, "mean_difference": 0.00143, "mean_absolute_difference_as_percent_of_the_mean_size": 0.8, "mean_absolute_difference_in_changes_between_members_as_percent_of_their_mean_size": 16.9}, "CCSD(T) against ωB97M-V": {"on_each_member's_sign": {"agree": 14, "disagree": 0}, "on_each_pair's_order": {"agree": 82, "disagree": 0, "too_close_to_tell": 9}, "mean_difference": 0.173, "mean_absolute_difference_as_percent_of_the_mean_size": 1.6, "mean_absolute_difference_in_changes_between_members_as_percent_of_their_mean_size": 8.3}}}, {"quantity": "the threshold at 0 K of dissociative attachment, with the electron on what remains, in eV", "methods_and_checks": ["A threshold is the least energy that an electron has to bring for the parts at rest, with no barrier or resonance calculated, and a negative one means that the step gives out energy. Single points in PySCF, in a triple-zeta basis with diffuse functions (quadruple zeta for CCSD(T)), on ωB97X-D3(BJ) structures, with a shared spin–orbit shift and, unless the value is vertical, zero-point energy. A member may never have been made. Each ion has the lowest form that any start reached. Other isomers weren't searched for, and may lie lower. Thresholds of attachment aren't checked against measurements."], "members": [{"member": "e⁻ + TiCp(OH) → TiCp⁻ + OH", "note": "The methods disagree on the spin of TiCp⁻: the quintet is lower in PBE0-D3(BJ) and r²SCAN-D4, by up to 0.15 eV. The relaxed TiCp⁻ is taken as the triplet in every method. In r²SCAN-D4, TiCp⁻ slid away from the electronic state that it started in.", "ωB97M-V": 4.98, "PBE0-D3(BJ)": 5.02, "r²SCAN-D4": 5.08, "B2GP-PLYP-D3(BJ)": 5.09, "CCSD(T)": 5.03}, {"member": "e⁻ + ZrCp(OH) → ZrCp⁻ + OH", "note": "In ωB97M-V, ZrCp⁻ is a mixture of spins (⟨S²⟩ is 2.20, against 2.00 for a pure triplet), and no energy is corrected for that.", "ωB97M-V": 5.03, "PBE0-D3(BJ)": 4.83, "r²SCAN-D4": 4.87, "B2GP-PLYP-D3(BJ)": 5.15, "CCSD(T)": 4.92}, {"member": "e⁻ + HfCp(OH) → HfCp⁻ + OH", "note": "In ωB97M-V, HfCp(OH) is a mixture of spins (⟨S²⟩ is 0.31, against 0.00 for a pure singlet), and no energy is corrected for that. In the reference determinant of CCSD(T), HfCp⁻ is a mixture of spins (⟨S²⟩ is 2.22, against 2.00 for a pure triplet), which makes CCSD(T) and B2GP-PLYP-D3(BJ) less sure.", "ωB97M-V": 5.52, "PBE0-D3(BJ)": 5.12, "r²SCAN-D4": 5.17, "B2GP-PLYP-D3(BJ)": 5.49, "CCSD(T)": 5.25}, {"member": "e⁻ + VCp(OH) → VCp⁻ + OH", "note": "The methods disagree on the spin of VCp⁻: in CCSD(T) the quartet, at the neutral's structure, is 0.18 eV below the relaxed sextet that is given, in electronic energy. The methods disagree on the spin of VCp⁻: the quartet is lower in ωB97M-V, by up to 0.10 eV. The relaxed VCp⁻ is taken as the sextet in every method.", "ωB97M-V": 5.1, "PBE0-D3(BJ)": 4.88, "r²SCAN-D4": 4.82, "B2GP-PLYP-D3(BJ)": 5.08, "CCSD(T)": 5.23}, {"member": "e⁻ + CrCp(OH) → CrCp⁻ + OH", "ωB97M-V": 3.64, "PBE0-D3(BJ)": 3.44, "r²SCAN-D4": 3.39, "B2GP-PLYP-D3(BJ)": 3.55, "CCSD(T)": 3.74}, {"member": "e⁻ + MoCp(OH) → MoCp⁻ + OH", "ωB97M-V": 4.4, "PBE0-D3(BJ)": 4.26, "r²SCAN-D4": 4.16, "B2GP-PLYP-D3(BJ)": 4.57, "CCSD(T)": 4.36}, {"member": "e⁻ + MnCp(OH) → MnCp⁻ + OH", "ωB97M-V": 3.49, "PBE0-D3(BJ)": 3.5, "r²SCAN-D4": 3.72, "B2GP-PLYP-D3(BJ)": 3.39, "CCSD(T)": 3.57}, {"member": "e⁻ + FeCp(OH) → FeCp⁻ + OH", "ωB97M-V": 3.76, "PBE0-D3(BJ)": 3.73, "r²SCAN-D4": 3.63, "B2GP-PLYP-D3(BJ)": 3.83, "CCSD(T)": 3.8}, {"member": "e⁻ + NiCp(OH) → NiCp⁻ + OH", "note": "The singlet of NiCp⁻ lies too close to its triplet to be sure of its spin.", "ωB97M-V": 3.33, "PBE0-D3(BJ)": 3.27, "r²SCAN-D4": 3.44, "B2GP-PLYP-D3(BJ)": 2.78, "CCSD(T)": 3.37}, {"member": "e⁻ + PdCp(OH) → PdCp⁻ (rearranged) + OH", "note": "PdCp⁻ has 2 stretched or broken Pd–C bonds (3.37 Å). So this value isn't comparable with an intact ion's. The methods disagree on the spin of PdCp(OH): the singlet is lower in B2GP-PLYP-D3(BJ), by up to 0.06 eV. The relaxed PdCp(OH) is taken as the triplet in every method.", "ωB97M-V": 1.3, "PBE0-D3(BJ)": 1.41, "r²SCAN-D4": 1.7, "B2GP-PLYP-D3(BJ)": 1.18, "CCSD(T)": 1.41}, {"member": "e⁻ + PtCp(OH) → PtCp⁻ + OH", "ωB97M-V": 2.39, "PBE0-D3(BJ)": 2.28, "r²SCAN-D4": 2.38, "B2GP-PLYP-D3(BJ)": 2.28, "CCSD(T)": 2.39}, {"member": "e⁻ + CuCp(OH) → CuCp⁻ + OH", "note": "The double hybrid lies 0.72 eV outside the other functionals' range for this value. Either side may be wrong, as where one determinant describes a species badly. CuCp⁻ keeps 1 imaginary mode, of up to 67i cm⁻¹, which pushing the atoms that way didn't remove.", "ωB97M-V": 2.11, "PBE0-D3(BJ)": 2.1, "r²SCAN-D4": 2.36, "B2GP-PLYP-D3(BJ)": 1.37, "CCSD(T)": 2.09}, {"member": "e⁻ + GeCp(OH) → GeCp⁻ (rearranged) + OH", "note": "GeCp⁻ has 2 stretched or broken Ge–C bonds (2.87 Å). So this value isn't comparable with an intact ion's.", "ωB97M-V": 3.75, "PBE0-D3(BJ)": 3.53, "r²SCAN-D4": 3.5, "B2GP-PLYP-D3(BJ)": 3.72, "CCSD(T)": 3.69}, {"member": "e⁻ + SnCp(OH) → SnCp⁻ (rearranged) + OH", "note": "SnCp⁻ has 2 stretched or broken Sn–C bonds (3.60 Å). So this value isn't comparable with an intact ion's.", "ωB97M-V": 3.23, "PBE0-D3(BJ)": 3.03, "r²SCAN-D4": 3.04, "B2GP-PLYP-D3(BJ)": 3.23, "CCSD(T)": 3.23}], "agreement": {"margin": 0.05, "all methods": {"on_each_member's_sign": {"agree": 14, "disagree": 0}, "on_each_pair's_order": {"agree": 79, "disagree": 7, "too_close_to_tell": 5}}, "PBE0-D3(BJ) against ωB97M-V": {"on_each_member's_sign": {"agree": 14, "disagree": 0}, "on_each_pair's_order": {"agree": 85, "disagree": 2, "too_close_to_tell": 4}, "mean_difference": -0.116, "mean_absolute_difference_as_percent_of_the_mean_size": 3.7, "mean_absolute_difference_in_changes_between_members_as_percent_of_their_mean_size": 10.9}, "r²SCAN-D4 against ωB97M-V": {"on_each_member's_sign": {"agree": 14, "disagree": 0}, "on_each_pair's_order": {"agree": 82, "disagree": 4, "too_close_to_tell": 5}, "mean_difference": -0.055, "mean_absolute_difference_as_percent_of_the_mean_size": 5.7, "mean_absolute_difference_in_changes_between_members_as_percent_of_their_mean_size": 19.0}, "B2GP-PLYP-D3(BJ) against ωB97M-V": {"on_each_member's_sign": {"agree": 14, "disagree": 0}, "on_each_pair's_order": {"agree": 86, "disagree": 2, "too_close_to_tell": 3}, "mean_difference": -0.0943, "mean_absolute_difference_as_percent_of_the_mean_size": 4.3, "mean_absolute_difference_in_changes_between_members_as_percent_of_their_mean_size": 17.9}, "CCSD(T) against ωB97M-V": {"on_each_member's_sign": {"agree": 14, "disagree": 0}, "on_each_pair's_order": {"agree": 87, "disagree": 0, "too_close_to_tell": 4}, "mean_difference": 0.00357, "mean_absolute_difference_as_percent_of_the_mean_size": 2.0, "mean_absolute_difference_in_changes_between_members_as_percent_of_their_mean_size": 8.0}}}]}